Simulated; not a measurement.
{"material": "amorphous SiO₂/largely crystalline HfO₂ with an oxide layer of 75% V and 25% Sn", "family": "dipole layers between amorphous silica and largely crystalline hafnia", "design": {"dopant": "Sn", "codopant": "V", "share": 75}, "added_cations_1e14_per_cm2": {"Sn": 1.81, "V": 5.44}, "method": "Learned potentials made this structure. NEP89 quenched the two films, and PET-MAD relaxed them, and then, with every mass set to 25 u, melted the middle of the stack at 5000 K, held it at 3200 K for 4.5 ps, cooled it to 1400 K in 9 ps and then to 100 K, and relaxed it. r²SCAN at 500 eV (PAW, Γ point, dipole correction) then relaxed it for up to 12 steps, towards 0.12 eV/Å. Atoms tagged 0 stayed where the potentials put them, and those tagged 2 moved as one body. The undoped stacks' and crystalline oxides' values were calculated beforehand in the DFT code, with the same PAW files. A threshold shift is the vacuum step of a blank, which is the same stack with a layer of HfO₂, less this stack's.", "check_against_measurements": "This method missed its check: for six elements, differences between mean shifts were 0.32 V off, where 0.25 was allowed and predicting no change gives 0.44. That supports a large change's direction, and not its size. The other quantities are unchecked. No measured shift was compared for Sn. No measured shift was compared for V.", "limits": "There is no silicon channel, gate metal or fixed charge, and the layer was put at the interface by hand. The potentials have no explicit long-range electrostatics. PET-MAD's energies favour large dipoles more than r²SCAN's do, so it probably exaggerates differences between layers. The slab's free faces can set its gap. The melt's height is fixed by an assumed volume for each oxide, which the added thickness mostly repeats.", "note": "This is one small glass. Its step scatters from glass to glass by 0.6 to 1.2 V, depending on the layer, so only the mean of many is a prediction. A state's shares are as the DFT code divides it among the atoms, and another division would give other shares.", "zero_of_the_shifts": "The blank only adds HfO₂ to HfO₂, which should shift nothing, yet its vacuum step lies 0.26 ± 0.05 V from that of the stack with no layer, for an unknown cause. So the zero of these shifts is unsure by about that much, and those from the blank were mostly more negative than the measured ones. This layer's mean shift is negative from the blank and positive from the stack with no layer, so the calculation doesn't show which way it moves a threshold.", "threshold_shift_of_all_cells_V": {"mean": -0.144, "standard_error": 0.078, "cells": 119, "mean_from_the_stack_with_no_layer": 0.134}, "left_out_of_the_mean_because": "the gap was under 0.2 eV", "r2SCAN": {"vacuum_step_hafnia_less_silica_eV": -3.522, "slab_gap_eV": 0.033, "highest_filled_state_shares": {"O": 0.94, "Si": 0.04, "Hf": 0.0, "Sn": 0.0, "V": 0.01}, "lowest_empty_state_shares": {"O": 0.24, "Si": 0.01, "Hf": 0.01, "Sn": 0.01, "V": 0.74}, "threshold_shift_V": 1.978, "largest_force_left_eV_per_angstrom": 0.109, "dopants": {"Sn": {"effective_coordination_number": 4.64, "oxygen_bond_angstrom": 1.997, "share_of_its_oxygens_on_Si": 0.5, "share_of_its_oxygens_on_Hf": 0.1}, "V": {"effective_coordination_number": 3.85, "oxygen_bond_angstrom": 1.733, "share_of_its_oxygens_on_Si": 0.19, "share_of_its_oxygens_on_Hf": 0.48}}, "Si_O_Si_bridges": 44, "oxygens_on_one_Si": 9, "O_O_bonds": 0}, "structure_from_the_learned_potentials": {"cell_angstrom": [10.5, 10.5, 30.0], "elements": "O Si Si Si O O O Si O O O O O O O Si O O Si Si O O Si O O Si O O Si O Si O Si O Si O O O Si O O O O O Si Si O O O Si O O O O Si O O Si O O O O O Si O Si O Si Si Si O O O O O Hf O Hf O O Hf Hf Hf Hf Hf O O O Hf O O O O Hf O Hf O O O O O O O O O O O O O Hf O Hf Hf O Hf Hf O O O O Hf Hf O O O Hf O O Hf O Hf Hf Hf O O O Hf O O O O Hf O O O O O O O O O Sn O O O O O V V V O V O O O O Sn O V O V", "tags": "111010100110101011000100100011101000011111101111011010101000010100111010111121111111212121222221221212221222122122211111211122211122221122122121111111111111111111111111111", "positions_angstrom": [[1.568, 2.702, 17.587], [6.174, 10.319, 9.895], [8.681, 6.913, 13.54], [6.634, 8.382, 7.512], [3.836, 2.328, 15.954], [3.826, 2.789, 8.827], [6.29, 9.705, 11.392], [9.465, 2.589, 8.28], [0.504, 2.255, 7.816], [4.634, 6.794, 17.258], [0.257, 8.263, 10.962], [0.215, 10.23, 7.773], [1.877, 8.848, 13.182], [9.564, 5.928, 6.092], [4.634, 0.291, 9.597], [0.152, 10.073, 6.138], [7.978, 3.785, 10.973], [5.196, 4.264, 11.303], [8.408, 1.641, 5.843], [4.251, 2.934, 7.287], [5.741, 6.997, 7.514], [4.801, 3.176, 13.635], [5.97, 5.375, 7.435], [7.142, 5.053, 6.371], [6.938, 6.163, 10.888], [5.689, 0.572, 6.105], [8.088, 7.968, 6.969], [10.138, 7.206, 8.403], [7.936, 2.127, 10.843], [8.469, 5.447, 12.917], [5.712, 5.32, 10.228], [8.391, 1.663, 7.478], [3.546, 1.501, 9.866], [6.766, 9.087, 8.954], [2.854, 0.858, 6.151], [1.548, 0.157, 5.478], [4.211, 0.313, 5.435], [1.907, 1.108, 9.88], [0.166, 6.971, 9.926], [6.534, 2.091, 11.963], [4.374, 6.083, 9.718], [7.53, 10.184, 13.732], [1.705, 6.445, 9.775], [4.683, 4.481, 6.988], [6.624, 9.101, 12.815], [0.42, 8.576, 12.57], [5.251, 8.663, 13.548], [9.319, 2.225, 9.802], [3.076, 2.492, 6.226], [5.166, 2.815, 15.125], [3.498, 8.28, 10.851], [6.43, 4.784, 8.87], [9.621, 5.913, 10.585], [9.149, 4.119, 7.883], [8.286, 5.304, 11.287], [2.651, 0.53, 7.761], [3.085, 6.137, 12.08], [9.586, 7.378, 6.869], [9.504, 0.503, 5.444], [8.792, 3.213, 5.444], [6.974, 1.133, 5.254], [3.883, 2.034, 11.379], [6.045, 9.573, 6.599], [5.137, 2.844, 12.031], [5.433, 1.809, 7.142], [8.686, 4.574, 6.389], [8.86, 1.292, 11.91], [8.915, 0.429, 13.195], [3.123, 6.719, 10.539], [1.196, 0.878, 8.395], [3.15, 8.673, 16.583], [10.424, 8.464, 5.972], [8.224, 2.59, 21.151], [1.475, 2.651, 20.862], [3.021, 0.714, 19.474], [8.336, 6.434, 19.178], [10.112, 1.2, 22.931], [3.137, 4.024, 20.621], [5.091, 7.774, 21.128], [8.32, 5.068, 20.796], [4.914, 1.311, 19.37], [10.174, 4.122, 20.65], [10.049, 9.253, 20.556], [6.584, 9.264, 20.597], [6.612, 4.979, 24.319], [1.423, 5.164, 20.925], [4.863, 8.931, 24.684], [4.904, 2.587, 21.028], [4.863, 7.563, 23.213], [8.27, 6.998, 15.111], [3.107, 3.729, 22.733], [6.611, 6.447, 22.925], [10.115, 3.728, 22.736], [10.111, 4.978, 24.322], [3.109, 1.2, 22.928], [8.347, 1.396, 19.575], [4.859, 3.682, 24.684], [1.364, 8.928, 24.685], [8.089, 2.666, 16.813], [10.11, 6.448, 22.929], [4.862, 10.355, 20.866], [1.364, 3.681, 24.696], [1.361, 0.87, 24.746], [8.361, 0.874, 24.745], [9.13, 1.473, 14.49], [8.358, 6.126, 24.743], [6.618, 3.726, 22.736], [4.862, 0.872, 24.738], [3.092, 5.493, 19.146], [4.862, 2.313, 23.212], [6.619, 8.976, 22.73], [1.066, 1.348, 19.188], [1.361, 7.562, 23.21], [1.36, 6.124, 24.743], [8.362, 7.565, 23.211], [1.469, 6.688, 19.441], [6.688, 0.346, 19.21], [0.422, 8.418, 18.78], [9.876, 0.228, 19.056], [1.237, 7.882, 21.109], [10.112, 10.225, 24.316], [2.969, 9.52, 20.713], [6.239, 1.594, 15.216], [6.75, 2.918, 18.949], [3.113, 6.448, 22.929], [6.614, 10.228, 24.315], [10.114, 8.977, 22.729], [8.352, 10.364, 20.993], [6.562, 4.069, 20.7], [8.328, 7.799, 20.791], [1.361, 2.315, 23.22], [8.364, 2.317, 23.218], [3.111, 10.224, 24.315], [8.367, 3.682, 24.694], [8.231, 5.167, 17.312], [1.614, 6.911, 17.241], [3.11, 4.977, 24.32], [6.615, 1.199, 22.925], [3.132, 8.084, 19.345], [4.863, 6.125, 24.746], [8.365, 8.931, 24.686], [4.738, 6.673, 19.459], [3.111, 8.976, 22.728], [3.93, 3.126, 18.697], [7.715, 7.917, 12.717], [5.863, 3.977, 16.136], [9.951, 2.753, 19.215], [4.846, 5.148, 20.935], [10.183, 5.694, 19.193], [3.353, 6.872, 14.735], [10.092, 9.882, 13.058], [8.291, 8.564, 16.239], [10.228, 7.329, 13.358], [5.78, 8.406, 18.802], [1.151, 10.452, 20.832], [10.388, 8.856, 16.119], [7.122, 1.112, 9.795], [7.9, 1.391, 15.684], [3.168, 6.732, 16.351], [4.929, 8.949, 17.246], [8.179, 0.034, 16.623], [1.184, 8.875, 17.188], [4.772, 0.064, 17.585], [2.935, 4.827, 16.463], [8.342, 8.023, 18.08], [6.458, 5.471, 18.984], [3.559, 7.92, 12.852], [6.18, 8.816, 16.151], [7.056, 4.055, 17.439], [1.449, 10.469, 17.546], [3.049, 3.314, 17.165]]}, "structure_after_r2SCAN": {"cell_angstrom": [10.5, 10.5, 30.0], "elements": "O Si Si Si O O O Si O O O O O O O Si O O Si Si O O Si O O Si O O Si O Si O Si O Si O O O Si O O O O O Si Si O O O Si O O O O Si O O Si O O O O O Si O Si O Si Si Si O O O O O Hf O Hf O O Hf Hf Hf Hf Hf O O O Hf O O O O Hf O Hf O O O O O O O O O O O O O Hf O Hf Hf O Hf Hf O O O O Hf Hf O O O Hf O O Hf O Hf Hf Hf O O O Hf O O O O Hf O O O O O O O O O Sn O O O O O V V V O V O O O O Sn O V O V", "tags": "111010100110101011000100100011101000011111101111011010101000010100111010111121111111212121222221221212221222122122211111211122211122221122122121111111111111111111111111111", "positions_angstrom": [[1.316, 2.513, 17.594], [6.139, 10.29, 9.888], [8.563, 6.869, 13.572], [6.634, 8.382, 7.512], [3.629, 2.226, 15.928], [3.826, 2.789, 8.827], [6.222, 9.68, 11.396], [9.465, 2.589, 8.28], [0.504, 2.255, 7.816], [4.391, 6.663, 17.341], [0.172, 8.19, 11.025], [0.215, 10.23, 7.773], [1.774, 8.756, 13.261], [9.564, 5.928, 6.092], [4.612, 0.264, 9.567], [0.152, 10.073, 6.138], [7.952, 3.747, 11.005], [5.165, 4.213, 11.285], [8.408, 1.641, 5.843], [4.251, 2.934, 7.287], [5.741, 6.997, 7.514], [4.694, 3.134, 13.628], [5.97, 5.375, 7.435], [7.142, 5.053, 6.371], [6.876, 6.126, 10.919], [5.689, 0.572, 6.105], [8.088, 7.968, 6.969], [10.138, 7.206, 8.403], [7.915, 2.097, 10.862], [8.375, 5.409, 12.937], [5.67, 5.287, 10.219], [8.391, 1.663, 7.478], [3.528, 1.482, 9.831], [6.766, 9.087, 8.954], [2.854, 0.858, 6.151], [1.548, 0.157, 5.478], [4.211, 0.313, 5.435], [1.894, 1.102, 9.881], [0.111, 6.929, 9.936], [6.505, 2.074, 12.006], [4.326, 6.051, 9.74], [7.415, 10.15, 13.757], [1.644, 6.382, 9.841], [4.683, 4.481, 6.988], [6.522, 9.057, 12.813], [0.317, 8.49, 12.628], [5.156, 8.609, 13.55], [9.285, 2.212, 9.813], [3.076, 2.492, 6.226], [4.974, 2.724, 15.124], [3.404, 8.227, 10.908], [6.43, 4.784, 8.87], [9.553, 5.877, 10.589], [9.149, 4.119, 7.883], [8.228, 5.279, 11.303], [2.651, 0.53, 7.761], [3.069, 6.064, 12.121], [9.586, 7.378, 6.869], [9.504, 0.503, 5.444], [8.792, 3.213, 5.444], [6.974, 1.133, 5.254], [3.869, 1.971, 11.365], [6.045, 9.573, 6.599], [5.088, 2.806, 12.027], [5.433, 1.809, 7.142], [8.686, 4.574, 6.389], [8.813, 1.248, 11.948], [8.826, 0.363, 13.219], [3.072, 6.659, 10.573], [1.196, 0.878, 8.395], [2.894, 8.538, 16.639], [10.424, 8.464, 5.972], [7.932, 2.454, 21.218], [1.204, 2.529, 20.917], [2.736, 0.588, 19.569], [8.077, 6.294, 19.246], [9.833, 1.068, 22.996], [2.873, 3.889, 20.679], [4.814, 7.642, 21.199], [8.06, 4.937, 20.871], [4.621, 1.165, 19.431], [9.924, 3.991, 20.714], [9.771, 9.118, 20.611], [6.301, 9.144, 20.668], [6.333, 4.847, 24.385], [1.165, 5.04, 21.007], [4.584, 8.799, 24.749], [4.638, 2.459, 21.082], [4.584, 7.431, 23.279], [8.066, 6.919, 15.129], [2.828, 3.596, 22.799], [6.333, 6.314, 22.99], [9.836, 3.596, 22.802], [9.832, 4.845, 24.388], [2.831, 1.067, 22.994], [8.074, 1.255, 19.648], [4.58, 3.549, 24.75], [1.085, 8.795, 24.751], [7.851, 2.549, 16.798], [9.832, 6.315, 22.995], [4.579, 10.223, 20.938], [1.085, 3.548, 24.762], [1.082, 0.738, 24.812], [8.083, 0.742, 24.81], [9.006, 1.372, 14.558], [8.079, 5.993, 24.808], [6.34, 3.594, 22.802], [4.584, 0.74, 24.804], [2.834, 5.364, 19.23], [4.583, 2.181, 23.278], [6.34, 8.844, 22.796], [0.786, 1.204, 19.22], [1.082, 7.43, 23.276], [1.082, 5.992, 24.809], [8.083, 7.432, 23.277], [1.204, 6.552, 19.497], [6.41, 0.218, 19.288], [0.146, 8.272, 18.844], [9.592, 0.08, 19.112], [0.973, 7.754, 21.174], [9.833, 10.092, 24.382], [2.68, 9.387, 20.779], [6.051, 1.5, 15.194], [6.516, 2.809, 18.982], [2.834, 6.316, 22.994], [6.335, 10.095, 24.381], [9.835, 8.844, 22.795], [8.081, 10.238, 21.066], [6.298, 3.944, 20.76], [8.052, 7.669, 20.86], [1.082, 2.183, 23.285], [8.085, 2.185, 23.283], [2.832, 10.092, 24.381], [8.088, 3.55, 24.76], [7.982, 5.047, 17.399], [1.368, 6.778, 17.312], [2.832, 4.844, 24.386], [6.336, 1.066, 22.991], [2.862, 7.965, 19.402], [4.584, 5.992, 24.812], [8.086, 8.798, 24.752], [4.477, 6.538, 19.528], [2.832, 8.844, 22.794], [3.66, 2.981, 18.721], [7.639, 7.898, 12.734], [5.637, 3.87, 16.174], [9.683, 2.616, 19.287], [4.575, 5.012, 21.014], [9.926, 5.553, 19.269], [3.209, 6.754, 14.81], [9.987, 9.801, 13.111], [8.034, 8.438, 16.303], [10.121, 7.267, 13.453], [5.496, 8.299, 18.877], [0.858, 10.325, 20.895], [10.143, 8.7, 16.192], [7.08, 1.099, 9.831], [7.706, 1.259, 15.669], [2.942, 6.59, 16.412], [4.659, 8.824, 17.321], [7.939, -0.089, 16.65], [0.936, 8.716, 17.252], [4.496, -0.051, 17.651], [2.684, 4.694, 16.579], [8.055, 7.885, 18.141], [6.196, 5.364, 19.071], [3.457, 7.855, 12.889], [5.914, 8.682, 16.234], [6.832, 3.899, 17.478], [1.175, 10.315, 17.637], [2.796, 3.139, 17.174]]}, "run_times": ["melt and quench of 2 cells with the learned potential PET-MAD, 64 runs (171 atoms): 2,137 to 6,844 s each on 4 vCPUs (AMD EPYC, Intel Xeon).", "r²SCAN relaxation, 128 runs (171 atoms): 112 to 1,856 s each on 16 vCPUs (AMD EPYC, Intel Xeon).", "HSE06 single point, 4 runs (171 atoms): 634 to 1,281 s each on 16 vCPUs (AMD EPYC, Intel Xeon)."]}